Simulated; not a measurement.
{"material": "Rh on AlP(001)", "family": "semiconductors under one contact", "design": {"semiconductor": "AlP", "face": "(001)", "contact": "Rh"}, "name": "Rh on AlP(001)", "semiconductor": "AlP", "semiconductor_face": "(001)", "contact": "Rh", "contact_structure": "fcc", "contact_space_group": "Fm-3m", "spin": "none, so any magnetic order is left out", "terminating_element": null, "segregated_element": null, "method": "Periodic cells of alternating semiconductor and contact, each with two interfaces and its own orientation of the contact, which takes the strain. The learned potential PET-MAD chose each cell's endings and arrangement. Our DFT code then relaxed all but the semiconductor's middle in r²SCAN (PAW, 480 eV). A barrier joins r²SCAN's Fermi level to the bulk's HSE06 band edges through the electrostatic potential in that middle, with spin–orbit coupling in the valence edge. It and the interface energy are means of the cell's two interfaces. The interface energy is against the bulk semiconductor and the strained contact, whose strain energy is the learned potential's, at the chemical potentials given, which are in the middle of any range that is left free, and against the pure element for any added atoms. That with no reservoir has each cell at the potentials that favour it least, of those that the two crystals allow. A relaxation has settled once its forces are under 0.12 eV/Å and the next step promises under 0.03 eV, or once they are under 0.35 eV/Å and two steps have gained under 0.03 eV.", "check_against_measurements": {"summary": "The calculated electron barriers were compared with 84 published values, for cleanly laid metals and a few silicides on 16 semiconductors, and their difference between two semiconductors under one contact was 0.42 eV off (root mean square), or 0.38 eV without two partly finished cases. Diamond, SiC, GaN and ZnO were then set aside, as their barriers had been 0.6 to 1.2 eV off in separate checks of changing the contact, and on the other eleven it was 0.30 eV off, against 0.58 eV for predicting none, with barriers that were 0.16 eV too low on average, and nearly 0.4 eV on ZnS, ZnTe and CdTe. The difference between two contacts on one III–V crystal was worse than predicting none, and so was that between two nitrides or other such compounds on Si or Ge. On Ge, counting a later comparison, six of the seven contacts that were calculated under 0.35 eV measure 0.49 to 0.60. The ordered alloys, InAs, GaSb, AlSb, AlP, BP, BAs, BeTe, CdSe, the polar faces of CdS, compound contacts on any of these but Si and Ge, hole barriers, interface energies and the effect of changing the face are unchecked.", "properties": {"electron barrier": {"bar": "missed, with an error in a change of 0.42 eV, against a bar of 0.40 and 1.50 for predicting no change, once two partly finished cases are counted", "least_change_taken_as_resolved": "0.45 eV"}}, "failed": {"a barrier's change between two contacts on one III–V crystal": "an error in a change of 0.22 eV, against a bar of 0.40 and 0.17 for predicting no change", "a barrier's change between two nitrides or other such compounds on Si or Ge": "an error in a change of 0.36 eV, against a bar of 0.40 and 0.26 for predicting no change"}}, "notes": ["every interface is clean and at 0 K; the search lets the outer 3 to 4 Å of each crystal mix, which for a reactive metal can take up most or all of the contact, as that may be only 11 Å thick", "the search is short and can miss the lowest arrangement, and the barriers have no image lowering or band bending", "the k-mesh is shifted to leave out the zone's centre, so states at a band's very edge aren't sampled; a negative barrier means that the Fermi level lies in the band, and its size is rough", "VASP supplied the band edges' small steps from the k-mesh to the true extrema, and the spin–orbit shift"], "caution": "Some of these results are doubtful; see the notes after them.", "electron_barrier_eV": 0.71, "hole_barrier_eV": 1.54, "hse06_band_gap_eV": 2.26, "interface_energy_J_per_m2": -0.87, "interface_energy_with_no_reservoir_J_per_m2": -0.54, "values_are": "means over the cells", "cells_without_a_result": 0, "barrier_standard_error_eV": 0.07, "barrier_standard_error_is": "from the 0.14 eV by which such a contact's cells usually scatter", "chemical_potentials_against_the_elements_eV": {"Al": -0.75, "P": -0.75, "Rh": 0.0}, "cells": [{"contact_face": "(110)", "contact_strains_percent": [1.8, -4.0], "area_angstrom2": 59.9, "formula": "Al37P41Rh59", "electron_barrier_eV": 0.63, "hole_barrier_eV": 1.63, "interface_energy_J_per_m2": -1.24, "rough_electron_barriers_at_the_semiconductors_upper_and_lower_faces_from_the_field_in_its_middle_eV": [0.46, 0.8], "depth_of_the_deepest_atom_whose_bonding_differs_from_the_bulks_angstrom": 4.2, "k_mesh": [4, 4, 1], "largest_force_eV_per_angstrom": 0.089, "relaxation_settled": true, "thickest_mixed_layer_angstrom": 4.1, "contact_atoms": 59, "contact_atoms_over_3.6_angstrom_from_the_semiconductors": 13, "structure_from_the_learned_potential": {"lattice_angstrom": [[7.738, 0.0, 0.0], [0.0, 7.738, 0.0], [2.693, -0.919, 38.233]], "species": ["Rh", "Rh", "Rh", "Rh", "Rh", "Rh", "P", "P", "Al", "Rh", "Rh", "Rh", "Rh", "Rh", "Al", "Rh", "P", "Rh", "P", "Rh", "P", "Rh", "Al", "Rh", "Rh", "Rh", "Al", "Al", "P", "P", "P", "P", "Al", "Al", "Al", "Al", "P", "P", "P", "P", "Al", "Al", "Al", "Al", "P", "P", "P", "P", "Al", "Al", "Al", "Al", "P", "P", "P", "P", "Al", "Al", "Al", "Al", "P", "P", "P", "P", "Al", "Al", "Al", "Al", "P", "P", "P", "P", "Al", "Al", "Al", "Al", "P", "P", "P", "P", "Al", "Al", "Al", "Al", "P", "P", "P", "P", "Rh", "Rh", "Al", "Al", "Rh", "Al", "Rh", "Rh", "Rh", "Al", "Rh", "Rh", "P", "P", "Rh", "Rh", "Rh", "P", "P", "Rh", "Rh", "Rh", "Rh", "Rh", "Rh", "Rh", "Rh", "Rh", "Rh", "Rh", "Rh", "Rh", "Rh", "Rh", "Rh", "Rh", "Rh", "Rh", "Rh", "Rh", "Rh", "Rh", "Rh", "Rh", "Rh", "Rh", "Rh", "Rh", "Rh"], "cartesian_positions_angstrom": [[4.85, 6.398, -16.828], [4.943, 1.285, -16.744], [0.945, 3.869, -16.708], [1.032, 6.468, -16.557], [4.613, 3.84, -16.567], [0.943, 1.314, -16.513], [6.926, 5.168, -15.811], [3.031, 2.348, -15.806], [2.8, 5.146, -15.268], [3.125, 7.756, -15.311], [6.642, 7.625, -15.236], [6.684, 2.824, -15.151], [1.539, 2.949, -14.226], [5.266, 5.287, -14.22], [1.041, 0.4, -14.051], [0.425, 5.618, -13.846], [4.89, 7.564, -13.812], [4.103, 1.992, -13.616], [5.893, 3.267, -13.117], [2.909, 6.509, -12.856], [2.042, 4.352, -12.573], [6.629, 0.846, -12.485], [6.264, 5.976, -12.072], [4.209, 4.13, -11.757], [-0.061, 3.8, -11.748], [1.978, 1.606, -11.703], [0.852, 7.217, -11.554], [4.278, 0.404, -11.401], [7.606, 1.852, -10.501], [3.986, 5.982, -10.32], [3.843, 2.376, -10.215], [0.071, 5.52, -10.106], [1.87, 1.939, -8.99], [5.8, 1.918, -8.913], [5.846, 5.801, -8.821], [2.066, 5.788, -8.858], [1.943, 0.03, -7.571], [1.914, 3.837, -7.535], [5.812, 0.014, -7.512], [5.799, 3.841, -7.515], [3.856, 3.848, -6.156], [3.864, 0.011, -6.152], [-0.003, 3.873, -6.147], [0.02, 0.007, -6.153], [3.869, 5.804, -4.788], [3.869, 1.935, -4.788], [0.0, 5.804, -4.788], [0.0, 1.935, -4.788], [5.804, 1.935, -3.42], [5.804, 5.804, -3.42], [1.935, 1.935, -3.42], [1.935, 5.804, -3.42], [5.804, 3.869, -2.052], [5.804, 0.0, -2.052], [1.935, 3.869, -2.052], [1.935, 0.0, -2.052], [0.0, 0.0, -0.684], [0.0, 3.869, -0.684], [3.869, 0.0, -0.684], [3.869, 3.869, -0.684], [0.0, 1.935, 0.684], [0.0, 5.804, 0.684], [3.869, 1.935, 0.684], [3.869, 5.804, 0.684], [1.935, 5.804, 2.052], [1.935, 1.935, 2.052], [5.804, 5.804, 2.052], [5.804, 1.935, 2.052], [1.935, 0.0, 3.42], [1.935, 3.869, 3.42], [5.804, 0.0, 3.42], [5.804, 3.869, 3.42], [3.869, 3.869, 4.788], [3.869, 0.0, 4.788], [7.738, 3.869, 4.788], [7.738, 0.0, 4.788], [3.75, 5.797, 6.174], [3.851, 1.944, 6.131], [7.734, 5.783, 6.179], [7.861, 1.955, 6.212], [5.839, 1.926, 7.373], [5.72, 5.604, 7.434], [1.861, 5.873, 7.658], [2.041, 2.067, 7.692], [6.011, 7.604, 8.59], [5.724, 3.758, 8.992], [2.224, 3.976, 9.215], [2.376, 0.617, 9.582], [4.721, 1.585, 9.625], [1.963, 6.128, 10.059], [4.431, 6.845, 10.258], [7.39, 6.996, 10.383], [4.072, 4.179, 10.501], [6.961, 2.2, 10.788], [6.785, 4.632, 10.824], [1.504, 3.512, 11.294], [1.106, 0.809, 11.55], [3.449, 1.824, 11.727], [5.728, 0.536, 12.137], [3.741, 6.282, 12.522], [5.604, 4.928, 12.744], [1.822, 5.121, 12.818], [7.583, 6.218, 12.856], [7.406, 2.9, 13.217], [3.681, 3.643, 13.297], [7.58, 0.663, 13.727], [3.791, 0.374, 13.871], [1.947, 1.638, 14.239], [5.546, 6.755, 14.593], [5.502, 1.657, 14.687], [1.85, 6.767, 14.606], [5.71, 4.186, 14.889], [1.601, 4.154, 14.845], [3.635, 0.353, 16.18], [7.577, 0.343, 15.992], [3.62, 2.96, 16.084], [7.544, 2.926, 16.189], [3.669, 5.49, 16.126], [7.538, 5.516, 16.158], [1.73, 1.652, 17.433], [5.602, 1.648, 17.403], [1.731, 4.237, 17.475], [5.602, 4.237, 17.509], [1.723, 6.82, 17.445], [5.586, 6.826, 17.448], [7.52, 2.931, 18.852], [3.664, 2.935, 18.776], [7.52, 5.52, 18.801], [3.685, 5.528, 18.818], [7.554, 0.362, 18.805], [3.651, 0.355, 18.9], [5.549, 4.245, 20.217], [1.731, 4.214, 20.144], [5.601, 6.817, 20.172], [1.761, 6.803, 20.15], [5.567, 1.644, 20.098], [1.731, 1.626, 20.163]]}, "structure_relaxed_in_r2scan": {"lattice_angstrom": [[7.738, 0.0, 0.0], [0.0, 7.738, 0.0], [2.734, -0.948, 38.241]], "species": ["Rh", "Rh", "Rh", "Rh", "Rh", "Rh", "P", "P", "Al", "Rh", "Rh", "Rh", "Rh", "Rh", "Al", "Rh", "P", "Rh", "P", "Rh", "P", "Rh", "Al", "Rh", "Rh", "Rh", "Al", "Al", "P", "P", "P", "P", "Al", "Al", "Al", "Al", "P", "P", "P", "P", "Al", "Al", "Al", "Al", "P", "P", "P", "P", "Al", "Al", "Al", "Al", "P", "P", "P", "P", "Al", "Al", "Al", "Al", "P", "P", "P", "P", "Al", "Al", "Al", "Al", "P", "P", "P", "P", "Al", "Al", "Al", "Al", "P", "P", "P", "P", "Al", "Al", "Al", "Al", "P", "P", "P", "P", "Rh", "Rh", "Al", "Al", "Rh", "Al", "Rh", "Rh", "Rh", "Al", "Rh", "Rh", "P", "P", "Rh", "Rh", "Rh", "P", "P", "Rh", "Rh", "Rh", "Rh", "Rh", "Rh", "Rh", "Rh", "Rh", "Rh", "Rh", "Rh", "Rh", "Rh", "Rh", "Rh", "Rh", "Rh", "Rh", "Rh", "Rh", "Rh", "Rh", "Rh", "Rh", "Rh", "Rh", "Rh", "Rh", "Rh"], "cartesian_positions_angstrom": [[4.789, 6.55, -16.818], [4.9, 1.416, -16.76], [0.881, 3.982, -16.692], [0.966, 6.586, -16.585], [4.649, 3.986, -16.651], [0.881, 1.424, -16.594], [6.856, 5.262, -15.847], [3.066, 2.499, -15.815], [2.786, 5.255, -15.367], [3.034, 7.905, -15.368], [6.591, 7.775, -15.241], [6.589, 2.856, -15.103], [1.516, 2.94, -14.266], [5.244, 5.345, -14.252], [0.975, 0.439, -14.075], [0.381, 5.644, -13.879], [4.834, 7.604, -13.848], [4.096, 1.996, -13.566], [5.823, 3.37, -13.076], [2.885, 6.513, -13.025], [2.021, 4.392, -12.659], [6.651, 0.708, -12.436], [6.225, 5.938, -12.058], [4.123, 4.185, -11.768], [-0.039, 3.764, -11.807], [1.929, 1.556, -11.698], [0.871, 7.121, -11.619], [4.222, 0.333, -11.401], [7.554, 1.832, -10.533], [4.062, 5.983, -10.229], [3.822, 2.38, -10.251], [0.103, 5.458, -10.125], [1.857, 1.885, -9.041], [5.776, 1.942, -8.951], [5.908, 5.793, -8.782], [2.094, 5.733, -8.855], [1.945, -0.008, -7.58], [1.93, 3.781, -7.544], [5.83, 0.041, -7.522], [5.816, 3.829, -7.5], [3.861, 3.844, -6.165], [3.871, 0.008, -6.174], [0.016, 3.868, -6.155], [0.029, 0.009, -6.165], [3.869, 5.804, -4.788], [3.869, 1.935, -4.788], [0.0, 5.804, -4.788], [0.0, 1.935, -4.788], [5.804, 1.935, -3.42], [5.804, 5.804, -3.42], [1.935, 1.935, -3.42], [1.935, 5.804, -3.42], [5.804, 3.869, -2.052], [5.804, 0.0, -2.052], [1.935, 3.869, -2.052], [1.935, 0.0, -2.052], [0.0, 0.0, -0.684], [0.0, 3.869, -0.684], [3.869, 0.0, -0.684], [3.869, 3.869, -0.684], [0.0, 1.935, 0.684], [0.0, 5.804, 0.684], [3.869, 1.935, 0.684], [3.869, 5.804, 0.684], [1.935, 5.804, 2.052], [1.935, 1.935, 2.052], [5.804, 5.804, 2.052], [5.804, 1.935, 2.052], [1.935, 0.0, 3.42], [1.935, 3.869, 3.42], [5.804, 0.0, 3.42], [5.804, 3.869, 3.42], [3.869, 3.869, 4.788], [3.869, 0.0, 4.788], [7.738, 3.869, 4.788], [7.738, 0.0, 4.788], [3.699, 5.805, 6.164], [3.849, 1.92, 6.159], [7.73, 5.79, 6.149], [7.852, 1.948, 6.2], [5.844, 1.863, 7.396], [5.702, 5.705, 7.354], [1.806, 5.777, 7.685], [2.016, 1.932, 7.701], [6.054, 7.558, 8.706], [5.742, 3.926, 8.886], [2.328, 3.756, 9.263], [2.236, 0.352, 9.511], [5.414, 1.818, 9.788], [1.901, 5.845, 10.059], [4.297, 7.013, 10.279], [7.377, 6.811, 10.502], [4.214, 4.182, 10.543], [7.38, 1.947, 11.15], [6.938, 4.358, 10.752], [1.688, 3.308, 11.389], [1.456, 0.435, 11.686], [3.669, 1.802, 11.552], [5.731, 0.401, 12.2], [3.782, 6.196, 12.588], [5.625, 4.732, 12.563], [1.82, 5.094, 12.767], [7.528, 6.072, 12.938], [7.471, 3.179, 13.357], [3.688, 3.55, 13.304], [7.569, 0.68, 13.701], [3.759, 0.407, 13.834], [1.879, 1.708, 14.254], [5.553, 6.9, 14.709], [5.511, 1.79, 14.628], [1.828, 6.848, 14.593], [5.636, 4.352, 14.846], [1.664, 4.275, 14.865], [3.633, 0.475, 16.125], [7.57, 0.468, 15.981], [3.64, 3.069, 16.075], [7.524, 3.049, 16.106], [3.651, 5.606, 16.12], [7.538, 5.625, 16.133], [1.716, 1.764, 17.418], [5.599, 1.755, 17.394], [1.72, 4.346, 17.489], [5.601, 4.344, 17.482], [1.728, 6.932, 17.445], [5.599, 6.935, 17.438], [7.51, 3.027, 18.809], [3.666, 3.027, 18.767], [7.525, 5.621, 18.792], [3.682, 5.628, 18.79], [7.54, 0.465, 18.791], [3.663, 0.455, 18.855], [5.552, 4.338, 20.182], [1.741, 4.328, 20.138], [5.588, 6.917, 20.159], [1.761, 6.911, 20.15], [5.557, 1.739, 20.135], [1.729, 1.731, 20.127]]}}, {"contact_face": "(100)", "contact_strains_percent": [1.8, 1.8], "area_angstrom2": 74.9, "formula": "Al46P50Rh70", "electron_barrier_eV": 0.76, "hole_barrier_eV": 1.5, "interface_energy_J_per_m2": -0.65, "rough_electron_barriers_at_the_semiconductors_upper_and_lower_faces_from_the_field_in_its_middle_eV": [0.83, 0.69], "k_mesh": [4, 4, 1], "largest_force_eV_per_angstrom": 0.105, "relaxation_settled": true, "thickest_mixed_layer_angstrom": 4.8, "contact_atoms": 70, "contact_atoms_over_3.6_angstrom_from_the_semiconductors": 21, "structure_from_the_learned_potential": {"lattice_angstrom": [[3.869, 7.738, 0.0], [-7.738, 3.869, 0.0], [-5.122, -0.815, 37.781]], "species": ["P", "Rh", "Rh", "Rh", "Rh", "Rh", "Rh", "Rh", "Rh", "Rh", "P", "P", "P", "Rh", "P", "Rh", "Rh", "Rh", "Rh", "Rh", "Rh", "Al", "Al", "Rh", "Al", "Rh", "Al", "Rh", "Al", "Rh", "Rh", "P", "P", "P", "P", "P", "Al", "Al", "Al", "Al", "Al", "P", "P", "P", "P", "P", "Al", "Al", "Al", "Al", "Al", "P", "P", "P", "P", "P", "Al", "Al", "Al", "Al", "Al", "P", "P", "P", "P", "P", "Al", "Al", "Al", "Al", "Al", "P", "P", "P", "P", "P", "Al", "Al", "Al", "Al", "Al", "P", "P", "P", "P", "P", "Al", "Al", "Al", "Al", "Al", "P", "P", "P", "P", "P", "Al", "Al", "Al", "Al", "Al", "P", "P", "P", "P", "P", "Al", "Al", "Al", "Al", "Al", "Rh", "Rh", "Rh", "Rh", "Rh", "Rh", "Rh", "P", "Rh", "Rh", "P", "P", "Al", "P", "P", "Rh", "Rh", "Rh", "Rh", "Rh", "Rh", "Rh", "Rh", "Rh", "Rh", "Rh", "Rh", "Rh", "Rh", "Rh", "Rh", "Rh", "Rh", "Rh", "Rh", "Rh", "Rh", "Rh", "Rh", "Rh", "Rh", "Rh", "Rh", "Rh", "Rh", "Rh", "Rh", "Rh", "Rh", "Rh", "Rh", "Rh", "Rh", "Rh", "Rh"], "cartesian_positions_angstrom": [[-4.576, 5.421, -16.256], [1.352, 7.46, -15.838], [1.012, 4.748, -15.839], [-1.66, 5.078, -15.815], [-3.74, 10.852, -15.641], [-4.768, 3.041, -15.667], [-2.102, 2.419, -15.707], [0.688, 1.936, -15.696], [-1.281, 7.897, -15.506], [-3.968, 8.216, -15.161], [-2.211, 9.572, -14.127], [2.294, 5.673, -14.099], [-2.187, 6.397, -14.058], [-4.27, 5.651, -14.039], [-0.664, 2.153, -13.865], [0.166, 9.47, -13.627], [0.043, 6.141, -13.646], [1.266, 3.43, -13.561], [-6.383, 4.065, -13.499], [-2.008, 3.968, -13.394], [2.363, 7.852, -13.351], [-4.014, 7.81, -12.481], [-4.183, 3.822, -12.08], [-1.968, 9.342, -11.82], [0.202, 7.792, -11.746], [-2.025, 6.389, -11.779], [-0.225, 4.098, -11.704], [1.929, 5.528, -11.729], [0.058, 0.186, -11.464], [-5.672, 5.888, -11.446], [-2.02, 1.977, -11.423], [-3.857, 9.736, -10.378], [-3.728, 5.69, -10.354], [-4.006, 2.134, -10.288], [0.022, 2.224, -10.189], [-0.04, 5.96, -10.184], [1.976, 5.77, -8.924], [-1.988, 1.923, -8.888], [-5.712, 5.834, -8.897], [-2.006, 9.639, -8.885], [-1.951, 5.778, -8.813], [1.945, 7.72, -7.567], [-5.817, 3.88, -7.567], [-5.776, 7.744, -7.523], [-1.945, 7.737, -7.508], [-1.946, 3.833, -7.499], [0.015, 7.736, -6.158], [-3.894, 3.866, -6.151], [-3.867, 7.744, -6.129], [-0.001, 0.009, -6.162], [0.012, 3.864, -6.152], [0.0, 9.673, -4.788], [-3.869, 5.804, -4.788], [-3.869, 9.673, -4.788], [0.0, 1.935, -4.788], [0.0, 5.804, -4.788], [1.935, 5.804, -3.42], [-1.935, 1.935, -3.42], [-1.935, 5.804, -3.42], [-1.935, 9.673, -3.42], [-5.804, 5.804, -3.42], [1.935, 7.738, -2.052], [-1.935, 3.869, -2.052], [-1.935, 7.738, -2.052], [-5.804, 3.869, -2.052], [1.935, 3.869, -2.052], [-3.869, 7.738, -0.684], [0.0, 0.0, -0.684], [0.0, 3.869, -0.684], [0.0, 7.738, -0.684], [-3.869, 3.869, -0.684], [-3.869, 9.673, 0.684], [0.0, 1.935, 0.684], [0.0, 5.804, 0.684], [-3.869, 1.935, 0.684], [-3.869, 5.804, 0.684], [-1.935, 5.804, 2.052], [-1.935, 9.673, 2.052], [-5.804, 5.804, 2.052], [1.935, 5.804, 2.052], [-1.935, 1.935, 2.052], [-1.935, 7.738, 3.42], [-5.804, 3.869, 3.42], [1.935, 3.869, 3.42], [1.935, 7.738, 3.42], [-1.935, 3.869, 3.42], [0.0, 3.869, 4.788], [0.0, 7.738, 4.788], [-3.869, 3.869, 4.788], [-3.869, 7.738, 4.788], [0.0, 0.0, 4.788], [-0.01, 5.816, 6.177], [-3.896, 1.919, 6.206], [-3.79, 5.803, 6.156], [-3.878, 9.668, 6.154], [-0.041, 1.939, 6.132], [-5.791, 5.777, 7.377], [1.932, 5.905, 7.509], [-1.942, 1.95, 7.555], [-1.993, 9.607, 7.573], [-1.888, 5.802, 7.625], [-5.709, 7.747, 8.712], [-5.906, 3.895, 8.747], [-1.842, 3.844, 8.982], [1.965, 7.79, 9.002], [-1.972, 7.683, 9.071], [-3.99, 3.768, 10.049], [0.368, 3.596, 10.3], [0.012, 8.203, 10.326], [0.095, 0.331, 10.369], [-4.055, 7.395, 10.377], [1.9, 5.746, 10.443], [-1.802, 3.852, 11.459], [-1.902, 6.769, 11.635], [-3.171, 9.82, 11.671], [-4.371, 5.318, 11.884], [-4.127, 2.325, 12.03], [0.346, 2.03, 12.163], [-6.065, 3.976, 12.543], [-5.184, 7.857, 12.544], [0.73, 7.52, 12.574], [-1.876, 1.774, 12.589], [2.586, 6.228, 12.584], [0.214, 4.856, 12.677], [-1.76, 8.513, 12.932], [-2.625, 5.118, 13.276], [-1.387, 3.454, 14.238], [-1.044, 6.271, 14.382], [-4.201, 3.902, 14.431], [-3.334, 9.278, 14.454], [-3.825, 6.638, 14.536], [1.703, 5.823, 14.602], [-6.857, 4.298, 14.611], [2.096, 8.567, 14.676], [1.282, 3.101, 14.659], [-0.57, 8.946, 14.71], [0.533, 7.345, 16.459], [0.076, 4.665, 16.41], [-0.294, 2.016, 16.454], [3.229, 6.982, 16.487], [-2.213, 7.764, 16.439], [-2.576, 5.065, 16.388], [-2.917, 2.444, 16.457], [-4.917, 8.179, 16.457], [-5.294, 5.466, 16.423], [-1.849, 10.493, 16.432], [-1.071, 6.197, 18.255], [-1.397, 3.545, 18.384], [2.055, 8.577, 18.305], [1.648, 5.814, 18.32], [-3.744, 6.604, 18.297], [-4.147, 3.93, 18.251], [-0.649, 8.943, 18.242], [1.283, 3.169, 18.324], [-6.828, 4.326, 18.296], [-3.34, 9.288, 18.29], [-2.555, 5.082, 20.182], [-2.955, 2.387, 20.189], [0.441, 7.35, 20.115], [0.127, 4.684, 20.264], [-5.315, 5.483, 20.154], [-1.776, 10.449, 20.106], [-2.187, 7.789, 20.185], [-0.3, 2.004, 20.283], [3.248, 7.016, 20.129], [-4.902, 8.204, 20.195]]}, "structure_relaxed_in_r2scan": {"lattice_angstrom": [[3.869, 7.738, 0.0], [-7.738, 3.869, 0.0], [-5.146, -0.802, 37.77]], "species": ["P", "Rh", "Rh", "Rh", "Rh", "Rh", "Rh", "Rh", "Rh", "Rh", "P", "P", "P", "Rh", "P", "Rh", "Rh", "Rh", "Rh", "Rh", "Rh", "Al", "Al", "Rh", "Al", "Rh", "Al", "Rh", "Al", "Rh", "Rh", "P", "P", "P", "P", "P", "Al", "Al", "Al", "Al", "Al", "P", "P", "P", "P", "P", "Al", "Al", "Al", "Al", "Al", "P", "P", "P", "P", "P", "Al", "Al", "Al", "Al", "Al", "P", "P", "P", "P", "P", "Al", "Al", "Al", "Al", "Al", "P", "P", "P", "P", "P", "Al", "Al", "Al", "Al", "Al", "P", "P", "P", "P", "P", "Al", "Al", "Al", "Al", "Al", "P", "P", "P", "P", "P", "Al", "Al", "Al", "Al", "Al", "P", "P", "P", "P", "P", "Al", "Al", "Al", "Al", "Al", "Rh", "Rh", "Rh", "Rh", "Rh", "Rh", "Rh", "P", "Rh", "Rh", "P", "P", "Al", "P", "P", "Rh", "Rh", "Rh", "Rh", "Rh", "Rh", "Rh", "Rh", "Rh", "Rh", "Rh", "Rh", "Rh", "Rh", "Rh", "Rh", "Rh", "Rh", "Rh", "Rh", "Rh", "Rh", "Rh", "Rh", "Rh", "Rh", "Rh", "Rh", "Rh", "Rh", "Rh", "Rh", "Rh", "Rh", "Rh", "Rh", "Rh", "Rh", "Rh", "Rh"], "cartesian_positions_angstrom": [[-4.545, 5.421, -16.206], [1.373, 7.434, -15.82], [1.055, 4.73, -15.824], [-1.632, 5.093, -15.785], [-3.705, 10.886, -15.67], [-4.767, 2.962, -15.688], [-2.08, 2.396, -15.726], [0.663, 1.948, -15.687], [-1.232, 7.911, -15.502], [-3.93, 8.227, -15.157], [-2.216, 9.59, -14.144], [2.319, 5.703, -14.138], [-2.216, 6.44, -14.093], [-4.285, 5.695, -13.945], [-0.673, 2.166, -13.847], [0.193, 9.498, -13.593], [0.03, 6.122, -13.689], [1.258, 3.446, -13.551], [-6.41, 4.091, -13.528], [-2.015, 3.981, -13.391], [2.354, 7.863, -13.351], [-4.033, 7.827, -12.4], [-4.195, 3.813, -12.098], [-1.942, 9.384, -11.845], [0.166, 7.785, -11.773], [-2.032, 6.383, -11.82], [-0.239, 4.1, -11.703], [1.895, 5.534, -11.736], [0.066, 0.16, -11.48], [-5.656, 5.851, -11.44], [-2.04, 1.952, -11.402], [-3.876, 9.718, -10.393], [-3.709, 5.711, -10.343], [-4.004, 2.182, -10.254], [0.012, 2.209, -10.221], [-0.048, 5.966, -10.178], [1.969, 5.767, -8.934], [-1.999, 1.917, -8.88], [-5.731, 5.829, -8.906], [-2.021, 9.62, -8.902], [-1.95, 5.773, -8.805], [1.944, 7.711, -7.559], [-5.822, 3.866, -7.571], [-5.782, 7.739, -7.53], [-1.95, 7.733, -7.502], [-1.937, 3.828, -7.491], [0.013, 7.736, -6.165], [-3.895, 3.864, -6.164], [-3.874, 7.743, -6.139], [0.001, 0.008, -6.171], [0.014, 3.864, -6.156], [0.0, 9.673, -4.788], [-3.869, 5.804, -4.788], [-3.869, 9.673, -4.788], [0.0, 1.935, -4.788], [0.0, 5.804, -4.788], [1.935, 5.804, -3.42], [-1.935, 1.935, -3.42], [-1.935, 5.804, -3.42], [-1.935, 9.673, -3.42], [-5.804, 5.804, -3.42], [1.935, 7.738, -2.052], [-1.935, 3.869, -2.052], [-1.935, 7.738, -2.052], [-5.804, 3.869, -2.052], [1.935, 3.869, -2.052], [-3.869, 7.738, -0.684], [0.0, 0.0, -0.684], [0.0, 3.869, -0.684], [0.0, 7.738, -0.684], [-3.869, 3.869, -0.684], [-3.869, 9.673, 0.684], [0.0, 1.935, 0.684], [0.0, 5.804, 0.684], [-3.869, 1.935, 0.684], [-3.869, 5.804, 0.684], [-1.935, 5.804, 2.052], [-1.935, 9.673, 2.052], [-5.804, 5.804, 2.052], [1.935, 5.804, 2.052], [-1.935, 1.935, 2.052], [-1.935, 7.738, 3.42], [-5.804, 3.869, 3.42], [1.935, 3.869, 3.42], [1.935, 7.738, 3.42], [-1.935, 3.869, 3.42], [0.0, 3.869, 4.788], [0.0, 7.738, 4.788], [-3.869, 3.869, 4.788], [-3.869, 7.738, 4.788], [0.0, 0.0, 4.788], [0.0, 5.818, 6.172], [-3.895, 1.92, 6.189], [-3.797, 5.804, 6.151], [-3.878, 9.67, 6.149], [-0.046, 1.938, 6.13], [-5.797, 5.779, 7.381], [1.939, 5.898, 7.522], [-1.951, 1.93, 7.558], [-1.989, 9.611, 7.566], [-1.886, 5.798, 7.613], [-5.698, 7.736, 8.716], [-5.891, 3.892, 8.739], [-1.825, 3.841, 8.96], [1.972, 7.785, 9.01], [-1.96, 7.69, 9.043], [-3.962, 3.757, 10.039], [0.354, 3.578, 10.291], [0.003, 8.197, 10.32], [0.112, 0.305, 10.36], [-4.041, 7.404, 10.374], [1.837, 5.708, 10.455], [-1.785, 3.838, 11.482], [-1.88, 6.739, 11.581], [-3.178, 9.798, 11.697], [-4.35, 5.298, 11.881], [-4.165, 2.33, 12.041], [0.34, 2.014, 12.163], [-6.052, 3.976, 12.56], [-5.167, 7.842, 12.548], [0.712, 7.54, 12.575], [-1.894, 1.786, 12.6], [2.551, 6.215, 12.559], [0.221, 4.846, 12.691], [-1.79, 8.433, 12.964], [-2.623, 5.14, 13.285], [-1.378, 3.483, 14.245], [-1.035, 6.29, 14.403], [-4.204, 3.897, 14.446], [-3.321, 9.274, 14.467], [-3.828, 6.629, 14.542], [1.712, 5.838, 14.592], [-6.868, 4.319, 14.613], [2.088, 8.586, 14.656], [1.283, 3.107, 14.64], [-0.568, 8.965, 14.684], [0.55, 7.37, 16.471], [0.102, 4.669, 16.419], [-0.31, 2.016, 16.441], [3.222, 6.994, 16.479], [-2.216, 7.776, 16.449], [-2.566, 5.062, 16.392], [-2.94, 2.426, 16.467], [-4.918, 8.188, 16.473], [-5.292, 5.477, 16.424], [-1.829, 10.494, 16.434], [-1.064, 6.212, 18.247], [-1.408, 3.565, 18.366], [2.074, 8.586, 18.316], [1.644, 5.831, 18.319], [-3.754, 6.601, 18.274], [-4.136, 3.936, 18.267], [-0.66, 8.937, 18.258], [1.276, 3.16, 18.315], [-6.823, 4.338, 18.287], [-3.349, 9.318, 18.28], [-2.566, 5.096, 20.166], [-2.958, 2.356, 20.184], [0.456, 7.364, 20.135], [0.131, 4.683, 20.24], [-5.298, 5.48, 20.157], [-1.791, 10.467, 20.104], [-2.193, 7.799, 20.161], [-0.297, 2.005, 20.247], [3.235, 7.034, 20.161], [-4.906, 8.185, 20.143]]}}, {"contact_face": "(111)", "contact_strains_percent": [-0.2, -4.0], "area_angstrom2": 89.8, "formula": "Al55P59Rh92", "electron_barrier_eV": 0.6, "hole_barrier_eV": 1.65, "interface_energy_J_per_m2": -0.95, "rough_electron_barriers_at_the_semiconductors_upper_and_lower_faces_from_the_field_in_its_middle_eV": [0.69, 0.51], "depth_of_the_deepest_atom_whose_bonding_differs_from_the_bulks_angstrom": 5.5, "k_mesh": [4, 2, 1], "largest_force_eV_per_angstrom": 0.035, "relaxation_settled": true, "thickest_mixed_layer_angstrom": 4.5, "contact_atoms": 92, "contact_atoms_over_3.6_angstrom_from_the_semiconductors": 30, "structure_from_the_learned_potential": {"lattice_angstrom": [[-7.738, 0.0, 0.0], [-3.869, -11.608, 0.0], [-3.848, -0.104, 37.886]], "species": ["Rh", "Rh", "Rh", "Rh", "Rh", "Rh", "Rh", "Rh", "Rh", "Rh", "Rh", "Rh", "Rh", "Rh", "Rh", "P", "P", "P", "Al", "P", "P", "Al", "Rh", "Rh", "Rh", "Al", "Rh", "Rh", "Rh", "Rh", "Rh", "Rh", "Al", "Al", "Al", "Rh", "Rh", "Al", "Rh", "P", "Rh", "Rh", "Rh", "P", "P", "P", "P", "P", "P", "Al", "Al", "Al", "Al", "Al", "Al", "P", "P", "P", "P", "P", "P", "Al", "Al", "Al", "Al", "Al", "Al", "P", "P", "P", "P", "P", "P", "Al", "Al", "Al", "Al", "Al", "Al", "P", "P", "P", "P", "P", "P", "Al", "Al", "Al", "Al", "Al", "Al", "P", "P", "P", "P", "P", "P", "Al", "Al", "Al", "Al", "Al", "Al", "P", "P", "P", "P", "P", "P", "Al", "Al", "Al", "Al", "Al", "Al", "P", "P", "P", "P", "P", "P", "Al", "Al", "Al", "Al", "Al", "Al", "Rh", "P", "P", "P", "P", "P", "P", "Rh", "Rh", "Rh", "Rh", "Al", "Al", "Al", "Al", "Rh", "Rh", "Al", "Al", "Rh", "Rh", "Rh", "Rh", "Rh", "Rh", "Rh", "Rh", "Rh", "Rh", "P", "P", "P", "P", "P", "Rh", "Rh", "Rh", "Rh", "Rh", "Rh", "Rh", "Rh", "Rh", "Rh", "Rh", "Rh", "Rh", "Rh", "Rh", "Rh", "Rh", "Rh", "Rh", "Rh", "Rh", "Rh", "Rh", "Rh", "Rh", "Rh", "Rh", "Rh", "Rh", "Rh", "Rh", "Rh", "Rh", "Rh", "Rh", "Rh", "Rh", "Rh", "Rh", "Rh", "Rh", "Rh", "Rh", "Rh", "Rh"], "cartesian_positions_angstrom": [[-3.961, -5.726, -16.433], [-6.49, -10.391, -16.361], [-9.055, -10.386, -16.343], [-7.755, -3.36, -16.352], [-3.898, -10.321, -16.304], [-5.166, -3.345, -16.326], [-10.393, -7.99, -16.3], [-2.603, -3.36, -16.269], [-9.05, -5.695, -16.241], [-6.469, -1.052, -16.205], [-1.295, -1.068, -16.204], [-6.47, -5.639, -16.227], [-7.783, -8.023, -16.159], [-5.194, -7.971, -16.054], [-3.88, -1.045, -15.773], [-9.346, -8.936, -14.566], [-6.377, -9.115, -14.53], [-3.116, -4.965, -14.569], [-6.378, -3.843, -14.167], [-2.217, -1.432, -14.068], [-5.418, -1.254, -14.07], [-7.468, -6.35, -14.109], [-8.907, -4.127, -13.982], [-5.186, -10.9, -13.93], [-10.267, -10.822, -13.845], [-4.032, -8.502, -13.821], [-7.654, -1.736, -13.642], [-9.827, -6.799, -13.612], [-5.022, -5.875, -13.611], [-3.878, -3.063, -13.515], [-7.846, -8.771, -12.874], [-3.802, -0.138, -12.794], [-3.902, -11.518, -11.779], [-2.366, -4.423, -11.826], [-6.197, -7.236, -11.799], [-7.59, -4.015, -11.635], [-1.926, -1.917, -11.596], [-5.145, -4.257, -11.668], [-5.749, -1.796, -11.551], [-9.205, -7.498, -11.501], [-5.775, -9.749, -11.413], [-3.777, -7.59, -11.43], [-9.706, -9.809, -11.256], [-7.692, -10.574, -10.535], [-3.812, -1.202, -10.462], [-7.718, -2.171, -10.368], [-7.818, -5.85, -10.319], [-3.827, -5.642, -10.166], [-3.926, -9.431, -10.114], [-5.729, -1.896, -8.973], [-1.953, -1.908, -8.971], [-5.941, -9.721, -8.891], [-9.612, -9.746, -8.834], [-5.844, -5.812, -8.863], [-9.641, -5.772, -8.767], [-5.804, -3.83, -7.573], [-1.914, -0.025, -7.542], [-5.841, -7.765, -7.538], [-1.934, -3.796, -7.524], [-5.8, -0.047, -7.504], [-9.658, -7.77, -7.519], [-7.742, -7.736, -6.13], [-7.726, -3.841, -6.157], [-3.882, -7.755, -6.162], [-3.88, -3.862, -6.155], [-3.849, -0.013, -6.149], [-0.001, -0.005, -6.141], [-7.738, -5.804, -4.788], [-7.738, -1.935, -4.788], [-3.869, -5.804, -4.788], [-3.869, -1.935, -4.788], [-7.738, -9.673, -4.788], [-3.869, -9.673, -4.788], [-5.804, -9.673, -3.42], [-5.804, -5.804, -3.42], [-9.673, -9.673, -3.42], [-1.935, -5.804, -3.42], [-1.935, -1.935, -3.42], [-5.804, -1.935, -3.42], [-5.804, -7.738, -2.052], [-5.804, -3.869, -2.052], [-9.673, -7.738, -2.052], [-1.935, -3.869, -2.052], [-1.935, 0.0, -2.052], [-5.804, 0.0, -2.052], [-3.869, -11.608, -0.684], [-3.869, -7.738, -0.684], [-7.738, -11.608, -0.684], [-7.738, -7.738, -0.684], [-7.738, -3.869, -0.684], [-3.869, -3.869, -0.684], [-3.869, -9.673, 0.684], [-3.869, -5.804, 0.684], [-7.738, -9.673, 0.684], [-7.738, -5.804, 0.684], [-7.738, -1.935, 0.684], [-3.869, -1.935, 0.684], [-5.804, -1.935, 2.052], [-9.673, -9.673, 2.052], [-1.935, -1.935, 2.052], [-5.804, -9.673, 2.052], [-5.804, -5.804, 2.052], [-1.935, -5.804, 2.052], [-9.673, -11.608, 3.42], [-9.673, -7.738, 3.42], [-5.804, -11.608, 3.42], [-5.804, -7.738, 3.42], [-5.804, -3.869, 3.42], [-1.935, -3.869, 3.42], [-3.869, -3.869, 4.788], [-7.738, -11.608, 4.788], [-7.738, -3.869, 4.788], [-3.869, -11.608, 4.788], [-3.869, -7.738, 4.788], [-7.738, -7.738, 4.788], [-3.87, -1.907, 6.164], [-7.738, -9.638, 6.17], [-7.738, -1.924, 6.253], [-3.868, -9.696, 6.084], [-3.87, -5.806, 6.119], [-7.741, -5.841, 6.24], [-5.778, -9.658, 7.446], [-9.696, -9.655, 7.449], [-5.704, -5.99, 7.56], [-9.776, -5.987, 7.563], [-1.99, -1.942, 7.583], [-5.747, -1.941, 7.585], [-7.735, -5.18, 8.872], [-1.998, -3.94, 8.912], [-5.736, -3.944, 8.916], [-5.0, -7.947, 8.921], [-2.734, -7.947, 8.926], [-5.782, -11.388, 9.003], [-9.702, -11.388, 9.006], [-2.221, -1.896, 10.098], [-5.511, -1.897, 10.098], [-5.344, -5.974, 10.092], [-2.39, -5.975, 10.09], [-7.737, -3.112, 10.202], [-3.873, -11.074, 10.359], [-7.738, -11.32, 10.406], [-7.734, -7.188, 10.456], [-9.487, -9.326, 10.559], [-5.983, -9.319, 10.564], [-3.866, -3.944, 10.672], [-3.867, -7.718, 11.552], [-7.732, -1.382, 11.921], [-1.54, -4.012, 12.043], [-6.194, -4.01, 12.045], [-6.313, -11.52, 12.377], [-9.154, -11.522, 12.38], [-3.864, -2.308, 12.446], [-9.262, -7.11, 12.479], [-6.213, -7.105, 12.484], [-3.863, -10.039, 12.536], [-3.869, -5.474, 12.65], [-7.738, -5.416, 12.884], [-9.414, -9.338, 13.029], [-6.055, -9.335, 13.027], [-6.011, -2.018, 13.17], [-1.716, -2.016, 13.164], [-3.868, -7.916, 14.211], [-7.738, -10.309, 14.492], [-7.734, -1.089, 14.767], [-6.43, -3.482, 14.877], [-1.296, -3.481, 14.87], [-7.733, -5.751, 15.061], [-3.865, -3.446, 14.937], [-2.578, -5.75, 14.922], [-5.146, -5.756, 14.944], [-5.134, -10.365, 14.983], [-2.613, -1.043, 14.985], [-10.338, -10.356, 14.994], [-5.118, -1.037, 14.992], [-9.057, -8.045, 15.011], [-6.416, -8.048, 15.012], [-3.857, -1.88, 17.181], [-6.447, -1.899, 17.122], [-5.147, -4.216, 17.147], [-1.276, -1.891, 17.115], [-7.731, -4.202, 17.189], [-6.429, -6.536, 17.222], [-2.582, -4.209, 17.141], [-9.05, -6.532, 17.21], [-7.735, -8.886, 17.113], [-3.868, -6.558, 17.138], [-10.328, -8.848, 17.178], [-9.026, -11.148, 17.176], [-5.138, -8.854, 17.156], [-3.864, -11.205, 17.203], [-6.44, -11.152, 17.166], [-5.156, -2.668, 19.347], [-7.716, -2.661, 19.362], [-6.44, -4.997, 19.364], [-2.565, -2.671, 19.378], [-9.038, -4.981, 19.327], [-7.752, -7.36, 19.312], [-3.867, -5.012, 19.399], [-2.585, -7.335, 19.406], [-9.026, -9.637, 19.398], [-5.148, -7.325, 19.399], [-3.87, -9.669, 19.368], [-6.442, -0.41, 19.373], [-6.457, -9.649, 19.365], [-1.282, -0.407, 19.385], [-3.864, -0.357, 19.378]]}, "structure_relaxed_in_r2scan": {"lattice_angstrom": [[-7.738, 0.0, 0.0], [-3.869, -11.608, 0.0], [-3.836, -0.162, 37.891]], "species": ["Rh", "Rh", "Rh", "Rh", "Rh", "Rh", "Rh", "Rh", "Rh", "Rh", "Rh", "Rh", "Rh", "Rh", "Rh", "P", "P", "P", "Al", "P", "P", "Al", "Rh", "Rh", "Rh", "Al", "Rh", "Rh", "Rh", "Rh", "Rh", "Rh", "Al", "Al", "Al", "Rh", "Rh", "Al", "Rh", "P", "Rh", "Rh", "Rh", "P", "P", "P", "P", "P", "P", "Al", "Al", "Al", "Al", "Al", "Al", "P", "P", "P", "P", "P", "P", "Al", "Al", "Al", "Al", "Al", "Al", "P", "P", "P", "P", "P", "P", "Al", "Al", "Al", "Al", "Al", "Al", "P", "P", "P", "P", "P", "P", "Al", "Al", "Al", "Al", "Al", "Al", "P", "P", "P", "P", "P", "P", "Al", "Al", "Al", "Al", "Al", "Al", "P", "P", "P", "P", "P", "P", "Al", "Al", "Al", "Al", "Al", "Al", "P", "P", "P", "P", "P", "P", "Al", "Al", "Al", "Al", "Al", "Al", "Rh", "P", "P", "P", "P", "P", "P", "Rh", "Rh", "Rh", "Rh", "Al", "Al", "Al", "Al", "Rh", "Rh", "Al", "Al", "Rh", "Rh", "Rh", "Rh", "Rh", "Rh", "Rh", "Rh", "Rh", "Rh", "P", "P", "P", "P", "P", "Rh", "Rh", "Rh", "Rh", "Rh", "Rh", "Rh", "Rh", "Rh", "Rh", "Rh", "Rh", "Rh", "Rh", "Rh", "Rh", "Rh", "Rh", "Rh", "Rh", "Rh", "Rh", "Rh", "Rh", "Rh", "Rh", "Rh", "Rh", "Rh", "Rh", "Rh", "Rh", "Rh", "Rh", "Rh", "Rh", "Rh", "Rh", "Rh", "Rh", "Rh", "Rh", "Rh", "Rh", "Rh"], "cartesian_positions_angstrom": [[-3.935, -5.64, -16.422], [-6.484, -10.299, -16.411], [-9.047, -10.29, -16.354], [-7.75, -3.26, -16.347], [-3.892, -10.253, -16.317], [-5.158, -3.277, -16.327], [-10.38, -7.893, -16.328], [-2.605, -3.281, -16.332], [-9.043, -5.597, -16.278], [-6.457, -0.973, -16.222], [-1.3, -0.965, -16.221], [-6.458, -5.57, -16.24], [-7.779, -7.91, -16.195], [-5.187, -7.91, -16.208], [-3.878, -0.964, -15.76], [-9.389, -8.86, -14.607], [-6.372, -8.978, -14.622], [-3.26, -4.868, -14.516], [-6.417, -3.758, -14.189], [-2.233, -1.366, -14.093], [-5.416, -1.125, -14.072], [-7.522, -6.229, -14.139], [-9.01, -3.976, -14.07], [-5.256, -10.801, -13.94], [-10.327, -10.719, -13.848], [-4.077, -8.384, -13.858], [-7.652, -1.638, -13.669], [-9.869, -6.676, -13.622], [-5.136, -5.805, -13.52], [-3.92, -2.939, -13.49], [-7.855, -8.759, -12.926], [-3.822, -0.116, -12.648], [-3.977, -11.487, -11.8], [-2.347, -4.526, -11.906], [-6.242, -7.246, -11.817], [-7.58, -4.085, -11.727], [-1.944, -1.971, -11.592], [-5.127, -4.206, -11.631], [-5.78, -1.815, -11.533], [-9.242, -7.534, -11.561], [-5.825, -9.718, -11.35], [-3.806, -7.603, -11.439], [-9.714, -9.796, -11.263], [-7.723, -10.57, -10.452], [-3.828, -1.229, -10.455], [-7.742, -2.279, -10.405], [-7.765, -5.862, -10.291], [-3.813, -5.633, -10.149], [-3.926, -9.431, -10.087], [-5.774, -1.912, -9.002], [-1.969, -1.935, -9.005], [-5.942, -9.73, -8.868], [-9.616, -9.755, -8.83], [-5.821, -5.816, -8.842], [-9.622, -5.787, -8.782], [-5.8, -3.827, -7.57], [-1.921, -0.054, -7.545], [-5.828, -7.771, -7.524], [-1.929, -3.808, -7.531], [-5.811, -0.067, -7.512], [-9.647, -7.775, -7.519], [-7.736, -7.734, -6.134], [-7.726, -3.842, -6.167], [-3.87, -7.754, -6.167], [-3.873, -3.862, -6.168], [-3.857, -0.021, -6.164], [-0.006, -0.008, -6.155], [-7.738, -5.804, -4.788], [-7.738, -1.935, -4.788], [-3.869, -5.804, -4.788], [-3.869, -1.935, -4.788], [-7.738, -9.673, -4.788], [-3.869, -9.673, -4.788], [-5.804, -9.673, -3.42], [-5.804, -5.804, -3.42], [-9.673, -9.673, -3.42], [-1.935, -5.804, -3.42], [-1.935, -1.935, -3.42], [-5.804, -1.935, -3.42], [-5.804, -7.738, -2.052], [-5.804, -3.869, -2.052], [-9.673, -7.738, -2.052], [-1.935, -3.869, -2.052], [-1.935, 0.0, -2.052], [-5.804, 0.0, -2.052], [-3.869, -11.608, -0.684], [-3.869, -7.738, -0.684], [-7.738, -11.608, -0.684], [-7.738, -7.738, -0.684], [-7.738, -3.869, -0.684], [-3.869, -3.869, -0.684], [-3.869, -9.673, 0.684], [-3.869, -5.804, 0.684], [-7.738, -9.673, 0.684], [-7.738, -5.804, 0.684], [-7.738, -1.935, 0.684], [-3.869, -1.935, 0.684], [-5.804, -1.935, 2.052], [-9.673, -9.673, 2.052], [-1.935, -1.935, 2.052], [-5.804, -9.673, 2.052], [-5.804, -5.804, 2.052], [-1.935, -5.804, 2.052], [-9.673, -11.608, 3.42], [-9.673, -7.738, 3.42], [-5.804, -11.608, 3.42], [-5.804, -7.738, 3.42], [-5.804, -3.869, 3.42], [-1.935, -3.869, 3.42], [-3.869, -3.869, 4.788], [-7.738, -11.608, 4.788], [-7.738, -3.869, 4.788], [-3.869, -11.608, 4.788], [-3.869, -7.738, 4.788], [-7.738, -7.738, 4.788], [-3.87, -1.904, 6.166], [-7.737, -9.664, 6.192], [-7.74, -1.921, 6.214], [-3.869, -9.713, 6.192], [-3.871, -5.79, 6.054], [-7.738, -5.834, 6.15], [-5.831, -9.743, 7.58], [-9.645, -9.742, 7.577], [-5.7, -5.945, 7.452], [-9.78, -5.953, 7.448], [-1.97, -1.869, 7.563], [-5.772, -1.869, 7.562], [-7.746, -5.318, 8.664], [-1.95, -3.933, 8.784], [-5.803, -3.93, 8.783], [-4.988, -7.796, 8.79], [-2.753, -7.798, 8.789], [-5.729, -11.555, 9.127], [-9.756, -11.557, 9.117], [-2.162, -2.045, 10.104], [-5.58, -2.045, 10.109], [-5.38, -5.849, 10.056], [-2.375, -5.85, 10.055], [-7.747, -3.775, 10.47], [-3.867, -11.183, 10.636], [-7.744, -11.565, 10.652], [-7.75, -7.364, 10.188], [-9.549, -9.401, 10.159], [-5.932, -9.396, 10.16], [-3.876, -3.92, 10.81], [-3.879, -7.628, 11.137], [-7.741, -1.79, 11.842], [-1.739, -4.12, 12.248], [-6.016, -4.108, 12.242], [-5.859, -11.475, 12.21], [-9.618, -11.471, 12.219], [-3.873, -1.996, 12.386], [-9.247, -7.308, 12.223], [-6.252, -7.31, 12.217], [-3.866, -9.522, 12.504], [-3.882, -5.75, 12.624], [-7.742, -5.586, 12.705], [-9.311, -9.391, 13.061], [-6.158, -9.394, 13.056], [-6.004, -2.015, 13.189], [-1.742, -2.025, 13.181], [-3.858, -7.961, 14.847], [-7.732, -10.31, 14.535], [-7.729, -1.034, 14.763], [-6.426, -3.411, 14.933], [-1.284, -3.407, 14.924], [-7.729, -5.688, 14.934], [-3.855, -3.39, 14.899], [-2.571, -5.693, 14.884], [-5.144, -5.696, 14.902], [-5.141, -10.338, 14.927], [-2.612, -1.012, 14.952], [-10.323, -10.335, 14.93], [-5.107, -1.014, 14.962], [-9.017, -7.975, 14.895], [-6.435, -7.977, 14.889], [-3.85, -1.85, 17.156], [-6.443, -1.844, 17.113], [-5.144, -4.176, 17.138], [-1.265, -1.841, 17.109], [-7.723, -4.164, 17.164], [-6.434, -6.482, 17.154], [-2.574, -4.174, 17.138], [-9.029, -6.484, 17.145], [-7.728, -8.826, 17.087], [-3.86, -6.486, 17.12], [-10.314, -8.812, 17.109], [-9.027, -11.115, 17.154], [-5.147, -8.816, 17.098], [-3.853, -11.159, 17.194], [-6.424, -11.118, 17.154], [-5.149, -2.64, 19.333], [-7.719, -2.635, 19.344], [-6.436, -4.974, 19.344], [-2.557, -2.646, 19.353], [-9.033, -4.96, 19.327], [-7.746, -7.313, 19.288], [-3.863, -4.977, 19.398], [-2.584, -7.295, 19.349], [-9.02, -9.605, 19.325], [-5.149, -7.296, 19.343], [-3.862, -9.627, 19.327], [-6.443, -0.384, 19.375], [-6.445, -9.606, 19.334], [-1.277, -0.371, 19.376], [-3.858, -0.331, 19.343]]}}, {"contact_face": "(111)", "contact_strains_percent": [1.8, -2.0], "area_angstrom2": 74.9, "formula": "Al46P50Rh69", "electron_barrier_eV": 0.86, "hole_barrier_eV": 1.4, "interface_energy_J_per_m2": -0.62, "depth_of_the_deepest_atom_whose_bonding_differs_from_the_bulks_angstrom": 4.2, "k_mesh": [6, 2, 1], "largest_force_eV_per_angstrom": 0.057, "relaxation_settled": true, "thickest_mixed_layer_angstrom": 3.3, "contact_atoms": 69, "contact_atoms_over_3.6_angstrom_from_the_semiconductors": 24, "structure_from_the_learned_potential": {"lattice_angstrom": [[3.869, 3.869, 0.0], [-11.608, 7.738, 0.0], [-1.161, -1.62, 37.65]], "species": ["Rh", "Rh", "Rh", "Rh", "Rh", "Rh", "Rh", "Rh", "Rh", "Rh", "Rh", "Rh", "P", "P", "Al", "P", "P", "Rh", "Rh", "Rh", "Rh", "Rh", "Rh", "Rh", "Rh", "Rh", "P", "Rh", "Al", "Al", "Al", "Al", "Rh", "Al", "P", "P", "P", "P", "P", "Al", "Al", "Al", "Al", "Al", "P", "P", "P", "P", "P", "Al", "Al", "Al", "Al", "Al", "P", "P", "P", "P", "P", "Al", "Al", "Al", "Al", "Al", "P", "P", "P", "P", "P", "Al", "Al", "Al", "Al", "Al", "P", "P", "P", "P", "P", "Al", "Al", "Al", "Al", "Al", "P", "P", "P", "P", "P", "Al", "Al", "Al", "Al", "Al", "P", "P", "P", "P", "P", "Al", "Al", "Al", "Al", "Al", "P", "P", "P", "P", "P", "Rh", "Al", "Al", "Al", "Al", "Al", "Rh", "Rh", "Rh", "Rh", "Rh", "Rh", "Rh", "Rh", "Rh", "Rh", "P", "P", "P", "P", "P", "Rh", "Rh", "Rh", "Rh", "Rh", "Rh", "Rh", "Rh", "Rh", "Rh", "Rh", "Rh", "Rh", "Rh", "Rh", "Rh", "Rh", "Rh", "Rh", "Rh", "Rh", "Rh", "Rh", "Rh", "Rh", "Rh", "Rh", "Rh", "Rh", "Rh", "Rh", "Rh", "Rh", "Rh", "Rh"], "cartesian_positions_angstrom": [[-1.754, 4.751, -16.418], [-9.511, 6.749, -16.4], [0.786, 4.078, -16.405], [1.386, 1.489, -16.445], [-2.344, 7.329, -16.268], [-5.003, 7.993, -16.279], [-4.312, 5.352, -16.34], [3.346, 3.482, -16.271], [-3.695, 2.764, -16.43], [-1.107, 2.175, -16.358], [-6.957, 6.076, -16.248], [-7.591, 8.644, -16.158], [-9.117, 9.78, -14.585], [-5.774, 9.386, -14.549], [-3.783, 6.725, -14.409], [-2.048, 2.242, -14.355], [-5.752, 5.167, -14.517], [-0.241, 5.071, -14.186], [-3.302, 4.104, -14.036], [0.27, 2.201, -13.815], [-9.412, 7.679, -13.648], [2.288, 4.048, -13.533], [-5.912, 7.324, -13.541], [-1.872, 7.208, -13.146], [-7.742, 5.396, -13.329], [-7.455, 9.615, -13.072], [-1.859, 5.012, -12.611], [-1.845, 2.74, -12.002], [0.294, 0.166, -11.927], [0.423, 4.013, -11.843], [-7.748, 7.495, -11.793], [-4.03, 7.475, -11.695], [1.891, 2.008, -11.487], [-4.088, 3.892, -11.486], [-7.561, 9.631, -10.527], [-0.206, 1.958, -10.434], [-7.777, 5.651, -10.314], [0.167, 5.772, -10.202], [-3.959, 5.767, -10.106], [-9.632, 9.716, -9.035], [-5.81, 9.663, -8.934], [-1.905, 5.809, -8.909], [-5.914, 5.782, -8.837], [-1.875, 1.944, -8.76], [-9.691, 7.784, -7.627], [-5.855, 7.754, -7.525], [1.974, 3.814, -7.532], [-1.951, 7.714, -7.498], [-1.891, 3.908, -7.488], [-11.576, 7.734, -6.166], [-3.902, 7.73, -6.153], [-7.779, 7.749, -6.168], [0.04, 3.869, -6.14], [-3.866, 3.875, -6.148], [0.0, 1.935, -4.788], [-7.738, 5.804, -4.788], [-7.738, 9.673, -4.788], [0.0, 5.804, -4.788], [-3.869, 5.804, -4.788], [-5.804, 9.673, -3.42], [-1.935, 5.804, -3.42], [-5.804, 5.804, -3.42], [-9.673, 9.673, -3.42], [-1.935, 1.935, -3.42], [-9.673, 7.738, -2.052], [-5.804, 3.869, -2.052], [-5.804, 7.738, -2.052], [1.935, 3.869, -2.052], [-1.935, 3.869, -2.052], [-3.869, 7.738, -0.684], [0.0, 3.869, -0.684], [-3.869, 3.869, -0.684], [-7.738, 7.738, -0.684], [0.0, 0.0, -0.684], [-7.738, 5.804, 0.684], [0.0, 5.804, 0.684], [-3.869, 5.804, 0.684], [-7.738, 9.673, 0.684], [0.0, 1.935, 0.684], [-1.935, 5.804, 2.052], [-9.673, 9.673, 2.052], [-1.935, 1.935, 2.052], [-5.804, 5.804, 2.052], [-5.804, 9.673, 2.052], [-5.804, 3.869, 3.42], [1.935, 3.869, 3.42], [-1.935, 3.869, 3.42], [-5.804, 7.738, 3.42], [-9.673, 7.738, 3.42], [0.0, 3.869, 4.788], [-7.738, 7.738, 4.788], [0.0, 0.0, 4.788], [-3.869, 3.869, 4.788], [-3.869, 7.738, 4.788], [0.008, 5.801, 6.15], [-7.779, 9.692, 6.19], [0.025, 1.905, 6.185], [-3.881, 5.808, 6.156], [-7.73, 5.807, 6.151], [-5.807, 5.866, 7.509], [-5.806, 9.833, 7.488], [-1.935, 5.835, 7.485], [-1.928, 1.835, 7.523], [1.917, 1.916, 7.645], [-1.905, 3.844, 8.687], [-5.794, 7.913, 8.753], [1.852, 3.834, 9.054], [-9.609, 7.74, 9.06], [-1.879, 7.604, 9.095], [-5.823, 5.912, 9.981], [-4.012, 7.88, 10.326], [-3.582, 3.714, 10.302], [-7.768, 11.34, 10.322], [-0.26, 3.686, 10.357], [-7.515, 7.789, 10.443], [-1.835, 7.613, 11.586], [-3.743, 5.729, 11.757], [1.808, 3.642, 11.672], [-9.644, 7.67, 11.667], [-0.002, 5.658, 11.88], [-0.112, 1.705, 11.91], [-7.617, 5.743, 12.098], [-7.78, 9.603, 12.151], [-5.696, 7.649, 12.224], [-1.93, 3.722, 12.185], [-5.528, 5.481, 12.997], [-1.91, 5.831, 13.061], [-5.736, 9.769, 13.091], [-2.02, 1.607, 13.118], [-9.842, 9.539, 13.181], [-10.908, 7.764, 14.231], [-5.455, 3.722, 14.538], [1.906, 3.684, 14.49], [-3.534, 5.638, 14.655], [-4.188, 8.252, 14.714], [-0.751, 4.86, 14.708], [-8.562, 7.0, 14.807], [-2.863, 3.03, 14.747], [-0.362, 2.303, 14.716], [-6.096, 6.377, 14.899], [-6.866, 8.908, 14.821], [-9.782, 8.077, 16.786], [-7.226, 7.42, 17.078], [-7.88, 9.996, 16.87], [-5.263, 9.347, 16.968], [-6.569, 4.815, 16.955], [-4.016, 4.181, 16.889], [-1.414, 3.517, 16.882], [-4.605, 6.782, 16.962], [-2.05, 6.105, 16.916], [0.542, 5.467, 16.91], [-0.753, 0.907, 16.871], [1.153, 2.863, 16.897], [-6.363, 10.464, 19.041], [-7.656, 5.901, 19.19], [-8.333, 8.507, 19.163], [-5.697, 7.854, 19.146], [-3.131, 7.197, 19.108], [-0.551, 6.547, 19.061], [-1.836, 2.026, 19.068], [-5.056, 5.266, 19.13], [-2.502, 4.611, 19.069], [0.091, 3.956, 19.064], [2.638, 3.315, 19.012], [0.736, 1.386, 19.059]]}, "structure_relaxed_in_r2scan": {"lattice_angstrom": [[3.869, 3.869, 0.0], [-11.608, 7.738, 0.0], [-1.17, -1.651, 37.632]], "species": ["Rh", "Rh", "Rh", "Rh", "Rh", "Rh", "Rh", "Rh", "Rh", "Rh", "Rh", "Rh", "P", "P", "Al", "P", "P", "Rh", "Rh", "Rh", "Rh", "Rh", "Rh", "Rh", "Rh", "Rh", "P", "Rh", "Al", "Al", "Al", "Al", "Rh", "Al", "P", "P", "P", "P", "P", "Al", "Al", "Al", "Al", "Al", "P", "P", "P", "P", "P", "Al", "Al", "Al", "Al", "Al", "P", "P", "P", "P", "P", "Al", "Al", "Al", "Al", "Al", "P", "P", "P", "P", "P", "Al", "Al", "Al", "Al", "Al", "P", "P", "P", "P", "P", "Al", "Al", "Al", "Al", "Al", "P", "P", "P", "P", "P", "Al", "Al", "Al", "Al", "Al", "P", "P", "P", "P", "P", "Al", "Al", "Al", "Al", "Al", "P", "P", "P", "P", "P", "Rh", "Al", "Al", "Al", "Al", "Al", "Rh", "Rh", "Rh", "Rh", "Rh", "Rh", "Rh", "Rh", "Rh", "Rh", "P", "P", "P", "P", "P", "Rh", "Rh", "Rh", "Rh", "Rh", "Rh", "Rh", "Rh", "Rh", "Rh", "Rh", "Rh", "Rh", "Rh", "Rh", "Rh", "Rh", "Rh", "Rh", "Rh", "Rh", "Rh", "Rh", "Rh", "Rh", "Rh", "Rh", "Rh", "Rh", "Rh", "Rh", "Rh", "Rh", "Rh", "Rh"], "cartesian_positions_angstrom": [[-1.775, 4.761, -16.428], [-9.523, 6.746, -16.378], [0.776, 4.1, -16.376], [1.368, 1.51, -16.437], [-2.358, 7.349, -16.248], [-5.004, 8.005, -16.246], [-4.323, 5.358, -16.328], [3.331, 3.495, -16.305], [-3.722, 2.768, -16.445], [-1.122, 2.19, -16.362], [-6.964, 6.096, -16.24], [-7.591, 8.657, -16.154], [-9.088, 9.793, -14.618], [-5.694, 9.454, -14.493], [-3.75, 6.682, -14.386], [-2.056, 2.198, -14.362], [-5.762, 5.197, -14.518], [-0.283, 5.084, -14.198], [-3.271, 4.088, -14.08], [0.29, 2.163, -13.852], [-9.385, 7.715, -13.596], [2.266, 4.038, -13.521], [-5.866, 7.366, -13.555], [-1.836, 7.242, -13.157], [-7.681, 5.445, -13.252], [-7.446, 9.635, -13.068], [-1.9, 5.044, -12.609], [-1.805, 2.769, -12.045], [0.278, 0.203, -11.941], [0.403, 4.028, -11.862], [-7.684, 7.534, -11.767], [-3.998, 7.455, -11.703], [1.889, 2.019, -11.459], [-4.057, 3.869, -11.486], [-7.563, 9.67, -10.547], [-0.208, 1.992, -10.417], [-7.764, 5.646, -10.333], [0.133, 5.755, -10.201], [-3.948, 5.754, -10.112], [-9.654, 9.714, -9.012], [-5.805, 9.656, -8.959], [-1.908, 5.786, -8.904], [-5.908, 5.771, -8.853], [-1.894, 1.938, -8.778], [-9.681, 7.765, -7.624], [-5.852, 7.749, -7.537], [1.972, 3.821, -7.523], [-1.953, 7.706, -7.503], [-1.906, 3.89, -7.482], [-11.572, 7.734, -6.168], [-3.902, 7.73, -6.162], [-7.772, 7.747, -6.173], [0.032, 3.867, -6.144], [-3.876, 3.873, -6.151], [0.0, 1.935, -4.788], [-7.738, 5.804, -4.788], [-7.738, 9.673, -4.788], [0.0, 5.804, -4.788], [-3.869, 5.804, -4.788], [-5.804, 9.673, -3.42], [-1.935, 5.804, -3.42], [-5.804, 5.804, -3.42], [-9.673, 9.673, -3.42], [-1.935, 1.935, -3.42], [-9.673, 7.738, -2.052], [-5.804, 3.869, -2.052], [-5.804, 7.738, -2.052], [1.935, 3.869, -2.052], [-1.935, 3.869, -2.052], [-3.869, 7.738, -0.684], [0.0, 3.869, -0.684], [-3.869, 3.869, -0.684], [-7.738, 7.738, -0.684], [0.0, 0.0, -0.684], [-7.738, 5.804, 0.684], [0.0, 5.804, 0.684], [-3.869, 5.804, 0.684], [-7.738, 9.673, 0.684], [0.0, 1.935, 0.684], [-1.935, 5.804, 2.052], [-9.673, 9.673, 2.052], [-1.935, 1.935, 2.052], [-5.804, 5.804, 2.052], [-5.804, 9.673, 2.052], [-5.804, 3.869, 3.42], [1.935, 3.869, 3.42], [-1.935, 3.869, 3.42], [-5.804, 7.738, 3.42], [-9.673, 7.738, 3.42], [0.0, 3.869, 4.788], [-7.738, 7.738, 4.788], [0.0, 0.0, 4.788], [-3.869, 3.869, 4.788], [-3.869, 7.738, 4.788], [0.01, 5.802, 6.155], [-7.775, 9.696, 6.186], [0.04, 1.905, 6.181], [-3.859, 5.808, 6.152], [-7.741, 5.81, 6.142], [-5.802, 5.905, 7.468], [-5.805, 9.843, 7.499], [-1.927, 5.818, 7.516], [-1.913, 1.834, 7.52], [1.931, 1.92, 7.657], [-1.872, 3.822, 8.701], [-5.789, 7.908, 8.723], [1.888, 3.836, 9.048], [-9.577, 7.752, 9.065], [-1.861, 7.611, 9.106], [-5.87, 5.911, 9.923], [-4.023, 7.915, 10.32], [-3.56, 3.639, 10.292], [-7.724, 11.348, 10.316], [-0.209, 3.72, 10.35], [-7.508, 7.811, 10.449], [-1.834, 7.622, 11.566], [-3.748, 5.717, 11.665], [1.858, 3.666, 11.682], [-9.63, 7.672, 11.715], [0.014, 5.664, 11.918], [-0.059, 1.731, 11.91], [-7.579, 5.751, 12.109], [-7.754, 9.609, 12.156], [-5.669, 7.642, 12.21], [-1.901, 3.733, 12.178], [-5.478, 5.478, 13.003], [-1.958, 5.855, 13.015], [-5.706, 9.727, 13.093], [-1.971, 1.634, 13.098], [-9.801, 9.557, 13.218], [-10.938, 7.798, 14.223], [-5.496, 3.714, 14.554], [1.857, 3.737, 14.475], [-3.569, 5.638, 14.625], [-4.209, 8.254, 14.698], [-0.841, 4.875, 14.697], [-8.61, 7.023, 14.785], [-2.897, 3.002, 14.709], [-0.373, 2.332, 14.716], [-6.127, 6.357, 14.878], [-6.869, 8.913, 14.808], [-9.797, 8.05, 16.811], [-7.25, 7.394, 17.046], [-7.882, 9.964, 16.891], [-5.283, 9.324, 16.969], [-6.584, 4.806, 16.944], [-4.026, 4.16, 16.889], [-1.441, 3.492, 16.867], [-4.632, 6.758, 16.954], [-2.067, 6.093, 16.901], [0.524, 5.439, 16.881], [-0.765, 0.888, 16.86], [1.158, 2.838, 16.884], [-6.381, 10.444, 19.054], [-7.668, 5.891, 19.18], [-8.339, 8.496, 19.151], [-5.72, 7.833, 19.128], [-3.156, 7.184, 19.088], [-0.568, 6.533, 19.036], [-1.859, 2.015, 19.047], [-5.077, 5.259, 19.127], [-2.523, 4.591, 19.043], [0.068, 3.932, 19.04], [2.614, 3.309, 19.002], [0.717, 1.368, 19.047]]}}], "notes_on_the_results": {"notes": ["in cells 1, 2, 3 and 4 the two interfaces together are rich in the semiconductor's anions, as the search could choose among a face's endings and add atoms; a real contact with fewer to draw on could have another barrier", "in all of its cells the two crystals have mixed, so the interface isn't abrupt: the barrier there is that of the mixed layer found, and not of the contact's own crystal and face, and the interface energy includes the heat of that reaction, as far as this thin cell and short search let it go", "the search could add or remove atoms at the chemical potentials given, as if from a reservoir, and the interface energy includes what that gained; had the two crystals been their only source, with pure elements left over, the same cells would give −0.54 J/m², or less if those elements reacted in turn"]}, "run_times": ["structure search with the learned potential PET-MAD, 7 runs (126 to 206 atoms): 605 to 1,016 s each on 16 vCPUs (AMD EPYC).", "r²SCAN relaxation in our DFT code, 4 runs (137 to 206 atoms): 158 to 959 s each on 16 vCPUs (AMD EPYC).", "r²SCAN single point in our DFT code (137 atoms): 585 s on 16 vCPUs (AMD EPYC).", "r²SCAN single point in our DFT code, 3 runs (165 to 206 atoms): 206 to 346 s each on 16 vCPUs (AMD EPYC)."]}